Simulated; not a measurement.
{"material": "TaRu on GaN(10-10)", "family": "contacts to nitride semiconductors", "design": {"semiconductor": "GaN", "face": "(10-10)", "contact": "TaRu"}, "name": "TaRu on GaN(10-10)", "semiconductor": "GaN", "semiconductor_face": "(10-10)", "contact": "TaRu", "contact_structure": "relaxed from COD 1523017", "contact_space_group": "P4/mmm", "spin": "none, so any magnetic order is left out", "terminating_element": null, "segregated_element": null, "method": "Periodic cells of alternating semiconductor and contact, each with two interfaces and its own orientation of the contact, which takes the strain. The learned potential PET-MAD chose each cell's endings and arrangement. Our DFT code then relaxed all but the semiconductor's middle in r²SCAN (PAW, 480 eV). A barrier joins r²SCAN's Fermi level to the bulk's HSE06 band edges through the electrostatic potential in that middle, with spin–orbit coupling in the valence edge. It and the interface energy are means of the cell's two interfaces. The interface energy is against the bulk semiconductor and the strained contact, whose strain energy is the learned potential's, at the chemical potentials given, which are in the middle of any range that is left free, and against the pure element for any added atoms. That with no reservoir has each cell at the potentials that favour it least, of those that the two crystals allow. A relaxation has settled once its forces are under 0.12 eV/Å and the next step promises under 0.03 eV, or once they are under 0.35 eV/Å and two steps have gained under 0.03 eV.", "check_against_measurements": {"summary": "This method failed its comparison with measurements on such contacts. Against published electron barriers of 13 contacts on GaN and AlN, it was 1.16 eV off (root mean square), though studies of n-type and p-type layers differ by more than that among themselves. Within one study, the difference between two contacts was 1.00 eV off, which is worse than the 0.42 eV of predicting none. AlGaN₂, BN, most compounds and interface energies are unchecked. That comparison came before the search was made to favour stoichiometric faces, and a rerun of most of its cases was still worse than predicting none. The calculated gaps of GaN and AlN are 3.15 and 5.61 eV, against a measured 3.43 (Liu et al., MRS Proceedings) and 6.02 (Physical Review B 82, 075208, 2010). So these values are this method's, and aren't known to be a real contact's.", "properties": {}}, "notes": ["every interface is clean and at 0 K; the search lets the outer 3 to 4 Å of each crystal mix, which for a reactive metal can take up most or all of the contact, as that may be only 11 Å thick", "the search is short and can miss the lowest arrangement, and the barriers have no image lowering or band bending", "the k-mesh is shifted to leave out the zone's centre, so states at a band's very edge aren't sampled; a negative barrier means that the Fermi level lies in the band, and its size is rough", "VASP supplied the band edges' small steps from the k-mesh to the true extrema, and the spin–orbit shift", "in choosing the cells, any more or less N than a stoichiometric face has was priced at whichever end of the semiconductor's range of chemical potentials favours it least"], "caution": "Some of these results are doubtful; see the notes after them.", "electron_barrier_eV": 0.6, "hole_barrier_eV": 2.55, "hse06_band_gap_eV": 3.15, "interface_energy_J_per_m2": 0.63, "interface_energy_with_no_reservoir_J_per_m2": 0.89, "values_are": "means over the cells", "cells_without_a_result": 0, "barrier_standard_error_eV": 0.19, "barrier_standard_error_is": "from the 0.27 eV by which such a contact's cells usually scatter", "chemical_potentials_against_the_elements_eV": {"Ga": -0.65, "N": -0.65, "Ta": -0.35, "Ru": -0.35}, "cells": [{"contact_face": "(100)", "contact_strains_percent": [4.7, 2.3], "area_angstrom2": 66.2, "formula": "Ga70N73Ru24Ta27", "electron_barrier_eV": 0.59, "hole_barrier_eV": 2.56, "interface_energy_J_per_m2": 0.69, "rough_electron_barriers_at_the_semiconductors_upper_and_lower_faces_from_the_field_in_its_middle_eV": [0.53, 0.65], "k_mesh": [4, 4, 1], "largest_force_eV_per_angstrom": 0.079, "relaxation_settled": true, "thickest_mixed_layer_angstrom": 0.4, "contact_atoms": 51, "contact_atoms_over_3.6_angstrom_from_the_semiconductors": 30, "structure_from_the_learned_potential": {"lattice_angstrom": [[6.377, 0.0, 0.0], [0.0, 10.388, 0.0], [3.114, 4.651, 37.641]], "species": ["Ta", "Ta", "Ta", "Ta", "Ta", "Ta", "Ru", "Ru", "Ru", "Ru", "Ru", "Ru", "Ta", "Ta", "Ga", "N", "Ta", "N", "Ga", "Ga", "Ga", "N", "N", "Ga", "N", "N", "Ga", "N", "N", "Ga", "Ga", "N", "N", "Ga", "Ga", "Ga", "Ga", "N", "N", "Ga", "Ga", "N", "N", "N", "N", "Ga", "Ga", "N", "N", "Ga", "N", "Ga", "Ga", "Ga", "N", "Ga", "N", "Ga", "N", "Ga", "N", "Ga", "N", "Ga", "N", "Ga", "N", "Ga", "N", "Ga", "N", "Ga", "N", "Ga", "N", "Ga", "N", "Ga", "N", "Ga", "N", "Ga", "N", "Ga", "N", "Ga", "N", "Ga", "N", "Ga", "N", "Ga", "N", "Ga", "N", "Ga", "N", "Ga", "N", "Ga", "N", "Ga", "N", "Ga", "N", "Ga", "N", "Ga", "N", "Ga", "N", "Ga", "N", "Ga", "N", "Ga", "N", "Ga", "N", "Ga", "Ga", "N", "N", "Ga", "Ga", "N", "N", "Ga", "Ga", "N", "N", "Ga", "Ga", "N", "N", "N", "N", "Ga", "Ga", "N", "N", "Ga", "Ga", "Ga", "Ga", "N", "N", "Ga", "Ga", "N", "N", "N", "N", "N", "N", "Ga", "Ga", "Ta", "Ta", "N", "Ta", "Ta", "Ta", "Ta", "Ru", "Ru", "Ru", "Ru", "Ru", "Ru", "Ta", "Ta", "Ta", "Ta", "Ta", "Ta", "Ru", "Ru", "Ru", "Ru", "Ru", "Ru", "Ta", "Ta", "Ta", "Ta", "Ta", "Ta", "Ru", "Ru", "Ru", "Ru", "Ru", "Ru"], "cartesian_positions_angstrom": [[4.957, 7.666, -16.006], [1.744, 7.597, -15.902], [4.889, 4.295, -15.574], [1.713, 4.386, -15.556], [1.69, 0.818, -15.365], [4.833, 0.757, -15.364], [3.386, 8.975, -14.468], [3.477, 5.998, -14.38], [6.417, 6.046, -14.423], [0.113, 9.014, -14.237], [3.229, 2.792, -14.093], [0.112, 2.841, -14.063], [0.018, 0.623, -12.797], [3.22, 0.461, -12.73], [1.712, 5.19, -12.753], [3.111, 8.772, -12.426], [4.839, 7.878, -12.232], [4.685, 6.006, -12.186], [4.805, 2.99, -12.116], [1.356, 8.125, -12.081], [1.673, 2.778, -11.961], [4.823, 0.691, -11.658], [1.585, 0.698, -11.636], [4.764, 5.277, -10.268], [4.791, 3.314, -10.202], [4.822, 8.38, -10.194], [1.595, 5.187, -10.199], [1.549, 8.423, -10.106], [1.606, 3.22, -10.078], [4.797, 10.319, -9.9], [1.59, 10.347, -9.862], [3.185, 5.834, -9.269], [6.364, 5.812, -9.276], [3.171, 7.768, -9.244], [3.223, 2.608, -9.213], [6.36, 2.614, -9.218], [0.004, 7.744, -9.178], [3.212, 0.634, -9.089], [6.362, 0.645, -9.074], [3.192, 5.191, -7.396], [6.368, 5.183, -7.392], [3.202, 3.236, -7.38], [3.19, 8.417, -7.392], [6.369, 3.234, -7.38], [6.368, 8.421, -7.358], [3.195, 10.374, -7.262], [6.373, 10.38, -7.253], [1.592, 5.823, -6.476], [4.78, 5.826, -6.466], [1.597, 2.605, -6.448], [1.598, 0.642, -6.4], [1.596, 7.776, -6.444], [4.785, 2.603, -6.429], [4.776, 7.776, -6.439], [4.781, 0.643, -6.386], [4.782, -0.007, -4.563], [4.78, 8.426, -4.608], [4.783, 5.196, -4.602], [4.783, 3.242, -4.601], [1.596, -0.004, -4.569], [1.595, 8.427, -4.612], [1.594, 5.195, -4.607], [1.594, 3.239, -4.612], [3.188, 7.792, -3.682], [3.188, 5.836, -3.682], [3.188, 2.599, -3.682], [3.188, 0.642, -3.682], [6.377, 7.792, -3.682], [6.377, 5.836, -3.682], [6.377, 2.599, -3.682], [6.377, 0.642, -3.682], [6.377, 0.002, -1.841], [6.377, 8.433, -1.841], [6.377, 5.196, -1.841], [6.377, 3.239, -1.841], [3.188, 0.002, -1.841], [3.188, 8.433, -1.841], [3.188, 5.196, -1.841], [3.188, 3.239, -1.841], [4.783, 7.792, -0.92], [4.783, 5.836, -0.92], [4.783, 2.599, -0.92], [4.783, 0.642, -0.92], [1.594, 7.792, -0.92], [1.594, 5.836, -0.92], [1.594, 2.599, -0.92], [1.594, 0.642, -0.92], [1.594, 0.002, 0.92], [1.594, 8.433, 0.92], [1.594, 5.196, 0.92], [1.594, 3.239, 0.92], [4.783, 0.002, 0.92], [4.783, 8.433, 0.92], [4.783, 5.196, 0.92], [4.783, 3.239, 0.92], [6.377, 7.792, 1.841], [6.377, 5.836, 1.841], [6.377, 2.599, 1.841], [6.377, 0.642, 1.841], [3.188, 7.792, 1.841], [3.188, 5.836, 1.841], [3.188, 2.599, 1.841], [3.188, 0.642, 1.841], [3.188, 0.002, 3.682], [3.188, 8.433, 3.682], [3.188, 5.196, 3.682], [3.188, 3.239, 3.682], [6.377, 0.002, 3.682], [6.377, 8.433, 3.682], [6.377, 5.196, 3.682], [6.377, 3.239, 3.682], [1.595, 7.788, 4.586], [1.594, 5.833, 4.63], [1.595, 2.598, 4.567], [1.594, 0.642, 4.603], [4.783, 7.788, 4.586], [4.782, 5.833, 4.63], [4.782, 2.598, 4.567], [4.782, 0.642, 4.603], [1.595, 10.381, 6.426], [4.783, 10.381, 6.426], [4.782, 3.245, 6.403], [1.596, 3.245, 6.403], [1.595, 5.2, 6.474], [4.782, 5.2, 6.474], [4.781, 8.426, 6.439], [1.596, 8.426, 6.439], [0.001, 2.594, 7.261], [3.189, 2.599, 7.268], [-0.0, 0.635, 7.358], [3.188, 0.637, 7.361], [0.001, 7.781, 7.329], [3.189, 7.781, 7.335], [6.377, 5.832, 7.441], [3.189, 5.832, 7.452], [0.0, 3.268, 9.09], [3.188, 3.28, 9.103], [6.377, 10.366, 9.186], [3.189, 10.364, 9.187], [6.378, 8.407, 9.181], [3.19, 8.403, 9.198], [0.0, 5.208, 9.303], [3.189, 5.224, 9.321], [1.592, 2.589, 9.883], [4.785, 2.589, 9.883], [4.782, 0.671, 10.092], [1.595, 0.67, 10.093], [4.791, 7.768, 10.075], [1.589, 7.769, 10.075], [1.568, 5.821, 10.351], [4.808, 5.821, 10.35], [1.576, 3.309, 11.698], [4.806, 3.311, 11.697], [4.824, 8.688, 11.806], [1.564, 8.689, 11.806], [4.781, 0.309, 12.058], [1.608, 0.309, 12.059], [1.626, 5.266, 12.456], [4.756, 5.266, 12.458], [3.19, 6.477, 12.532], [3.19, 2.604, 12.655], [0.001, 2.54, 12.661], [3.195, 8.51, 12.955], [0.006, 8.533, 13.019], [3.2, 0.454, 14.347], [0.006, 0.426, 14.355], [0.008, 6.545, 14.434], [3.203, 6.6, 14.623], [0.005, 3.567, 14.784], [3.202, 3.612, 14.798], [1.619, 8.719, 15.602], [4.774, 8.717, 15.604], [1.604, 1.799, 16.129], [4.787, 1.805, 16.165], [1.593, 5.226, 16.062], [4.806, 5.228, 16.065], [3.199, -0.212, 17.259], [3.201, 7.064, 17.492], [3.201, 3.86, 17.715], [0.006, -0.211, 17.268], [0.013, 7.063, 17.428], [0.006, 3.84, 17.694], [1.613, 8.755, 18.853], [1.612, 5.478, 19.155], [1.6, 1.919, 18.875], [4.799, 8.758, 18.858], [4.791, 5.486, 19.152], [4.794, 1.924, 18.949], [3.208, -0.08, 20.277], [3.22, 7.194, 20.582], [3.215, 4.019, 20.623], [0.027, -0.056, 20.292], [0.015, 7.21, 20.554], [0.002, 4.057, 20.543]]}, "structure_relaxed_in_r2scan": {"lattice_angstrom": [[6.377, 0.0, 0.0], [0.0, 10.388, 0.0], [3.132, 4.384, 37.592]], "species": ["Ta", "Ta", "Ta", "Ta", "Ta", "Ta", "Ru", "Ru", "Ru", "Ru", "Ru", "Ru", "Ta", "Ta", "Ga", "N", "Ta", "N", "Ga", "Ga", "Ga", "N", "N", "Ga", "N", "N", "Ga", "N", "N", "Ga", "Ga", "N", "N", "Ga", "Ga", "Ga", "Ga", "N", "N", "Ga", "Ga", "N", "N", "N", "N", "Ga", "Ga", "N", "N", "Ga", "N", "Ga", "Ga", "Ga", "N", "Ga", "N", "Ga", "N", "Ga", "N", "Ga", "N", "Ga", "N", "Ga", "N", "Ga", "N", "Ga", "N", "Ga", "N", "Ga", "N", "Ga", "N", "Ga", "N", "Ga", "N", "Ga", "N", "Ga", "N", "Ga", "N", "Ga", "N", "Ga", "N", "Ga", "N", "Ga", "N", "Ga", "N", "Ga", "N", "Ga", "N", "Ga", "N", "Ga", "N", "Ga", "N", "Ga", "N", "Ga", "N", "Ga", "N", "Ga", "N", "Ga", "N", "Ga", "N", "Ga", "Ga", "N", "N", "Ga", "Ga", "N", "N", "Ga", "Ga", "N", "N", "Ga", "Ga", "N", "N", "N", "N", "Ga", "Ga", "N", "N", "Ga", "Ga", "Ga", "Ga", "N", "N", "Ga", "Ga", "N", "N", "N", "N", "N", "N", "Ga", "Ga", "Ta", "Ta", "N", "Ta", "Ta", "Ta", "Ta", "Ru", "Ru", "Ru", "Ru", "Ru", "Ru", "Ta", "Ta", "Ta", "Ta", "Ta", "Ta", "Ru", "Ru", "Ru", "Ru", "Ru", "Ru", "Ta", "Ta", "Ta", "Ta", "Ta", "Ta", "Ru", "Ru", "Ru", "Ru", "Ru", "Ru"], "cartesian_positions_angstrom": [[4.923, 7.627, -15.998], [1.714, 7.574, -15.868], [4.84, 4.254, -15.536], [1.66, 4.385, -15.48], [1.645, 0.82, -15.334], [4.792, 0.745, -15.329], [3.362, 8.954, -14.439], [3.509, 5.983, -14.242], [6.266, 5.988, -14.259], [0.138, 8.973, -14.169], [3.178, 2.778, -14.053], [0.067, 2.833, -14.02], [-0.015, 0.628, -12.766], [3.153, 0.468, -12.7], [1.683, 5.289, -12.722], [3.123, 8.826, -12.386], [4.843, 7.9, -12.331], [4.786, 5.993, -12.231], [4.768, 2.95, -12.107], [1.363, 8.16, -12.085], [1.623, 2.821, -11.971], [4.774, 0.702, -11.647], [1.54, 0.727, -11.601], [4.785, 5.286, -10.304], [4.782, 3.321, -10.191], [4.832, 8.394, -10.197], [1.608, 5.204, -10.213], [1.556, 8.436, -10.087], [1.6, 3.234, -10.065], [4.789, 10.317, -9.908], [1.579, 10.357, -9.855], [3.209, 5.847, -9.271], [6.372, 5.826, -9.27], [3.192, 7.782, -9.268], [3.215, 2.62, -9.22], [6.354, 2.627, -9.223], [-0.002, 7.758, -9.192], [3.206, 0.648, -9.08], [6.35, 0.661, -9.062], [3.2, 5.202, -7.414], [6.37, 5.192, -7.409], [3.201, 3.248, -7.371], [3.194, 8.426, -7.388], [6.366, 3.244, -7.369], [6.368, 8.428, -7.35], [3.193, 10.383, -7.269], [6.367, 10.386, -7.259], [1.596, 5.828, -6.477], [4.784, 5.831, -6.461], [1.596, 2.612, -6.456], [1.595, 0.65, -6.394], [1.598, 7.781, -6.457], [4.782, 2.609, -6.434], [4.776, 7.781, -6.444], [4.778, 0.651, -6.378], [4.782, -0.006, -4.568], [4.78, 8.428, -4.6], [4.783, 5.198, -4.611], [4.783, 3.244, -4.594], [1.595, -0.003, -4.577], [1.596, 8.427, -4.608], [1.595, 5.198, -4.619], [1.594, 3.242, -4.607], [3.188, 7.792, -3.682], [3.188, 5.836, -3.682], [3.188, 2.599, -3.682], [3.188, 0.642, -3.682], [6.377, 7.792, -3.682], [6.377, 5.836, -3.682], [6.377, 2.599, -3.682], [6.377, 0.642, -3.682], [6.377, 0.002, -1.841], [6.377, 8.433, -1.841], [6.377, 5.196, -1.841], [6.377, 3.239, -1.841], [3.188, 0.002, -1.841], [3.188, 8.433, -1.841], [3.188, 5.196, -1.841], [3.188, 3.239, -1.841], [4.783, 7.792, -0.92], [4.783, 5.836, -0.92], [4.783, 2.599, -0.92], [4.783, 0.642, -0.92], [1.594, 7.792, -0.92], [1.594, 5.836, -0.92], [1.594, 2.599, -0.92], [1.594, 0.642, -0.92], [1.594, 0.002, 0.92], [1.594, 8.433, 0.92], [1.594, 5.196, 0.92], [1.594, 3.239, 0.92], [4.783, 0.002, 0.92], [4.783, 8.433, 0.92], [4.783, 5.196, 0.92], [4.783, 3.239, 0.92], [6.377, 7.792, 1.841], [6.377, 5.836, 1.841], [6.377, 2.599, 1.841], [6.377, 0.642, 1.841], [3.188, 7.792, 1.841], [3.188, 5.836, 1.841], [3.188, 2.599, 1.841], [3.188, 0.642, 1.841], [3.188, 0.002, 3.682], [3.188, 8.433, 3.682], [3.188, 5.196, 3.682], [3.188, 3.239, 3.682], [6.377, 0.002, 3.682], [6.377, 8.433, 3.682], [6.377, 5.196, 3.682], [6.377, 3.239, 3.682], [1.595, 7.788, 4.597], [1.595, 5.833, 4.62], [1.594, 2.598, 4.58], [1.594, 0.642, 4.593], [4.782, 7.788, 4.597], [4.781, 5.833, 4.62], [4.783, 2.598, 4.58], [4.782, 0.642, 4.592], [1.594, 10.382, 6.43], [4.782, 10.382, 6.43], [4.783, 3.243, 6.405], [1.593, 3.243, 6.405], [1.595, 5.197, 6.478], [4.782, 5.198, 6.478], [4.781, 8.425, 6.436], [1.596, 8.425, 6.436], [-0.0, 2.594, 7.293], [3.188, 2.598, 7.289], [-0.0, 0.636, 7.337], [3.188, 0.637, 7.341], [0.0, 7.778, 7.344], [3.188, 7.78, 7.351], [6.377, 5.829, 7.419], [3.188, 5.832, 7.434], [-0.0, 3.262, 9.11], [3.188, 3.278, 9.1], [6.377, 10.373, 9.189], [3.188, 10.364, 9.192], [6.377, 8.414, 9.178], [3.189, 8.4, 9.198], [0.0, 5.204, 9.307], [3.188, 5.221, 9.33], [1.604, 2.58, 9.929], [4.773, 2.581, 9.929], [4.78, 0.652, 10.063], [1.596, 0.652, 10.061], [4.795, 7.756, 10.089], [1.582, 7.756, 10.089], [1.565, 5.816, 10.316], [4.812, 5.816, 10.316], [1.654, 3.323, 11.739], [4.721, 3.32, 11.739], [4.821, 8.65, 11.827], [1.558, 8.652, 11.828], [4.787, 0.283, 12.092], [1.589, 0.285, 12.092], [1.552, 5.184, 12.462], [4.824, 5.183, 12.46], [3.188, 6.385, 12.498], [3.187, 2.364, 12.706], [0.0, 2.446, 12.627], [3.189, 8.41, 12.949], [0.0, 8.493, 13.054], [3.195, 0.108, 14.522], [-0.007, 0.152, 14.514], [-0.001, 6.445, 14.405], [3.186, 6.457, 14.581], [-0.005, 3.368, 14.756], [3.192, 3.362, 14.805], [1.621, 8.605, 15.693], [4.759, 8.6, 15.702], [1.586, 1.702, 16.226], [4.789, 1.712, 16.291], [1.589, 5.086, 16.022], [4.789, 5.086, 16.019], [3.191, -0.42, 17.391], [3.191, 6.857, 17.48], [3.191, 3.715, 17.696], [0.003, -0.411, 17.387], [0.001, 6.856, 17.444], [-0.003, 3.709, 17.669], [1.595, 8.529, 18.904], [1.606, 5.27, 19.132], [1.597, 1.697, 18.896], [4.789, 8.526, 18.918], [4.777, 5.273, 19.123], [4.795, 1.697, 19.002], [3.212, -0.325, 20.376], [3.196, 6.949, 20.576], [3.205, 3.783, 20.624], [0.008, -0.306, 20.388], [-0.006, 6.94, 20.554], [-0.002, 3.834, 20.547]]}}, {"contact_face": "(110)", "contact_strains_percent": [-2.9, -6.5], "area_angstrom2": 66.2, "formula": "Ga62N64Ru30Ta30", "electron_barrier_eV": 0.61, "hole_barrier_eV": 2.54, "interface_energy_J_per_m2": 0.57, "rough_electron_barriers_at_the_semiconductors_upper_and_lower_faces_from_the_field_in_its_middle_eV": [0.5, 0.72], "k_mesh": [6, 2, 1], "largest_force_eV_per_angstrom": 0.141, "relaxation_settled": false, "thickest_mixed_layer_angstrom": 0.0, "contact_atoms": 60, "contact_atoms_over_3.6_angstrom_from_the_semiconductors": 40, "structure_from_the_learned_potential": {"lattice_angstrom": [[0.0, 5.194, 0.0], [-12.754, 0.0, 0.0], [1.589, 0.034, 35.949]], "species": ["Ru", "Ru", "Ta", "Ta", "Ta", "Ru", "Ru", "Ta", "Ta", "Ru", "Ru", "Ru", "Ru", "Ru", "Ru", "Ta", "Ta", "Ta", "Ta", "Ta", "N", "N", "Ga", "N", "N", "Ga", "Ga", "N", "Ga", "Ga", "Ga", "N", "Ga", "N", "N", "N", "Ga", "Ga", "N", "N", "N", "Ga", "Ga", "N", "Ga", "N", "Ga", "Ga", "Ga", "N", "N", "N", "N", "N", "N", "Ga", "Ga", "Ga", "Ga", "Ga", "N", "Ga", "N", "Ga", "N", "Ga", "N", "Ga", "N", "Ga", "N", "Ga", "N", "Ga", "N", "Ga", "N", "Ga", "N", "Ga", "N", "Ga", "N", "Ga", "N", "Ga", "N", "Ga", "N", "Ga", "N", "Ga", "N", "Ga", "N", "Ga", "N", "Ga", "N", "Ga", "N", "Ga", "N", "Ga", "N", "Ga", "N", "Ga", "N", "Ga", "N", "Ga", "N", "Ga", "N", "Ga", "N", "Ga", "N", "Ga", "N", "Ga", "N", "Ga", "Ga", "N", "Ga", "Ga", "N", "N", "N", "N", "N", "N", "Ga", "Ga", "Ga", "Ga", "N", "Ga", "Ga", "N", "Ga", "N", "N", "N", "Ta", "Ta", "Ta", "Ta", "Ta", "Ru", "Ru", "Ru", "Ru", "Ru", "Ru", "Ta", "Ta", "Ru", "Ru", "Ta", "Ta", "Ta", "Ru", "Ru", "Ru", "Ru", "Ru", "Ru", "Ru", "Ta", "Ta", "Ta", "Ta", "Ta", "Ru", "Ru", "Ru", "Ru", "Ru", "Ta", "Ta", "Ta", "Ta", "Ta"], "cartesian_positions_angstrom": [[-12.188, 1.322, -16.037], [-9.675, 3.278, -16.082], [-9.72, 0.697, -15.986], [-7.198, 2.57, -15.936], [-12.13, 3.905, -15.951], [-7.212, 5.18, -15.916], [-1.808, 4.721, -15.814], [-4.512, 4.536, -15.679], [-2.088, 2.067, -15.713], [-4.761, 1.867, -15.775], [-3.251, 3.306, -13.789], [-0.358, 3.061, -13.84], [-10.837, 4.925, -13.853], [-8.675, 1.716, -13.831], [-6.163, 3.354, -13.77], [-8.566, 4.305, -13.588], [-6.142, 0.703, -13.294], [-0.41, 0.521, -13.296], [-3.265, 0.572, -13.145], [-11.018, 2.549, -12.391], [-7.848, 0.555, -12.084], [-11.526, 0.679, -12.028], [-1.737, 2.814, -11.855], [-1.766, 0.695, -11.819], [-4.77, 0.666, -11.82], [-4.699, 2.761, -11.838], [-7.616, 2.606, -11.772], [-11.14, 3.176, -10.404], [-11.203, 5.16, -10.248], [-7.969, 5.182, -10.161], [-1.623, 5.209, -10.025], [-1.609, 3.263, -10.013], [-4.782, 5.204, -10.007], [-7.928, 3.223, -10.02], [-4.767, 3.258, -9.992], [-9.607, 0.596, -9.314], [-9.59, 2.556, -9.266], [-12.721, 2.57, -9.253], [-12.725, 0.616, -9.223], [-6.41, 0.637, -9.184], [-3.197, 0.652, -9.116], [-3.182, 2.595, -9.09], [-6.347, 2.581, -9.086], [-9.586, 3.211, -7.438], [-9.582, 5.174, -7.405], [-12.727, 3.221, -7.418], [-12.737, 5.18, -7.359], [-6.394, 5.188, -7.317], [-3.188, 5.191, -7.28], [-6.376, 3.238, -7.297], [-3.183, 3.241, -7.289], [-8.008, 0.63, -6.463], [-11.148, 0.63, -6.463], [-1.567, 0.635, -6.437], [-4.799, 0.641, -6.419], [-11.155, 2.584, -6.45], [-8.0, 2.587, -6.439], [-1.562, 2.591, -6.429], [-4.78, 2.593, -6.384], [-4.785, -0.001, -4.573], [-4.783, 3.246, -4.577], [-1.588, -0.001, -4.584], [-1.586, 3.239, -4.606], [-11.156, -0.001, -4.599], [-11.158, 3.234, -4.623], [-7.978, -0.0, -4.596], [-7.98, 3.237, -4.616], [-6.377, 2.599, -3.682], [-6.377, 0.642, -3.682], [-3.188, 2.599, -3.682], [-3.188, 0.642, -3.682], [0.0, 2.599, -3.682], [0.0, 0.642, -3.682], [-9.565, 2.599, -3.682], [-9.565, 0.642, -3.682], [-3.188, 0.002, -1.841], [-3.188, 3.239, -1.841], [0.0, 0.002, -1.841], [0.0, 3.239, -1.841], [-9.565, 0.002, -1.841], [-9.565, 3.239, -1.841], [-6.377, 0.002, -1.841], [-6.377, 3.239, -1.841], [-4.783, 2.599, -0.92], [-4.783, 0.642, -0.92], [-1.594, 2.599, -0.92], [-1.594, 0.642, -0.92], [-11.16, 2.599, -0.92], [-11.16, 0.642, -0.92], [-7.971, 2.599, -0.92], [-7.971, 0.642, -0.92], [-1.594, 0.002, 0.92], [-1.594, 3.239, 0.92], [-11.16, 0.002, 0.92], [-11.16, 3.239, 0.92], [-7.971, 0.002, 0.92], [-7.971, 3.239, 0.92], [-4.783, 0.002, 0.92], [-4.783, 3.239, 0.92], [-3.188, 2.599, 1.841], [-3.188, 0.642, 1.841], [0.0, 2.599, 1.841], [0.0, 0.642, 1.841], [-9.565, 2.599, 1.841], [-9.565, 0.642, 1.841], [-6.377, 2.599, 1.841], [-6.377, 0.642, 1.841], [0.0, 0.002, 3.682], [0.0, 3.239, 3.682], [-9.565, 0.002, 3.682], [-9.565, 3.239, 3.682], [-6.377, 0.002, 3.682], [-6.377, 3.239, 3.682], [-3.188, 0.002, 3.682], [-3.188, 3.239, 3.682], [-1.601, 2.603, 4.628], [-1.608, 0.634, 4.665], [-11.167, 2.605, 4.573], [-11.158, 0.659, 4.564], [-7.972, 2.595, 4.548], [-7.969, 0.652, 4.565], [-4.775, 2.595, 4.594], [-4.764, 0.632, 4.654], [-11.136, 5.203, 6.352], [-7.956, 5.187, 6.356], [-7.978, 3.247, 6.379], [-1.621, 5.194, 6.505], [-4.743, 5.178, 6.495], [-11.192, 3.26, 6.433], [-4.758, 3.222, 6.46], [-1.632, 3.231, 6.545], [-12.716, 0.684, 7.266], [-9.546, 0.67, 7.242], [-6.384, 0.652, 7.277], [-9.573, 2.617, 7.263], [-6.397, 2.599, 7.274], [-0.001, 2.647, 7.42], [-3.228, 2.589, 7.481], [-3.168, 0.608, 7.644], [-12.384, 5.306, 9.025], [-9.445, 0.158, 9.074], [-6.562, 3.229, 9.076], [-6.514, 0.17, 9.114], [-9.584, 3.259, 9.072], [-3.555, 3.311, 9.257], [-12.614, 3.262, 9.345], [-3.052, 5.176, 9.651], [-8.071, 2.999, 10.37], [-5.184, 3.118, 10.547], [-10.902, 3.474, 10.589], [-0.569, 1.849, 10.848], [-10.896, 0.873, 11.026], [-0.694, 4.454, 11.084], [-2.85, 2.413, 11.104], [-5.117, 0.472, 11.08], [-8.03, 0.55, 11.054], [-9.558, 4.444, 13.052], [-6.89, 4.416, 12.912], [-9.245, 1.903, 12.962], [-6.612, 1.876, 13.104], [-11.979, 2.761, 13.157], [-4.054, 1.162, 13.21], [-11.959, 5.346, 13.177], [-1.875, 3.604, 13.213], [-1.556, 0.99, 13.358], [-4.376, 3.757, 13.286], [-5.392, 0.306, 15.463], [-3.139, 2.183, 15.588], [-10.627, 1.165, 15.365], [-8.237, 3.034, 15.337], [-0.271, 4.655, 15.551], [-5.667, 2.918, 15.405], [-2.868, 4.751, 15.565], [-10.648, 3.729, 15.384], [-7.97, 0.435, 15.284], [-0.57, 2.092, 15.545], [-4.423, 3.596, 17.825], [-1.546, 0.988, 17.849], [-9.501, 4.67, 17.593], [-6.686, 1.787, 17.675], [-11.908, 2.943, 17.775], [-4.107, 0.951, 17.822], [-1.806, 3.582, 17.901], [-9.258, 2.072, 17.621], [-6.912, 4.423, 17.66], [-11.901, 0.364, 17.787]]}, "structure_relaxed_in_r2scan": {"lattice_angstrom": [[0.0, 5.194, 0.0], [-12.754, 0.0, 0.0], [1.643, -0.055, 35.964]], "species": ["Ru", "Ru", "Ta", "Ta", "Ta", "Ru", "Ru", "Ta", "Ta", "Ru", "Ru", "Ru", "Ru", "Ru", "Ru", "Ta", "Ta", "Ta", "Ta", "Ta", "N", "N", "Ga", "N", "N", "Ga", "Ga", "N", "Ga", "Ga", "Ga", "N", "Ga", "N", "N", "N", "Ga", "Ga", "N", "N", "N", "Ga", "Ga", "N", "Ga", "N", "Ga", "Ga", "Ga", "N", "N", "N", "N", "N", "N", "Ga", "Ga", "Ga", "Ga", "Ga", "N", "Ga", "N", "Ga", "N", "Ga", "N", "Ga", "N", "Ga", "N", "Ga", "N", "Ga", "N", "Ga", "N", "Ga", "N", "Ga", "N", "Ga", "N", "Ga", "N", "Ga", "N", "Ga", "N", "Ga", "N", "Ga", "N", "Ga", "N", "Ga", "N", "Ga", "N", "Ga", "N", "Ga", "N", "Ga", "N", "Ga", "N", "Ga", "N", "Ga", "N", "Ga", "N", "Ga", "N", "Ga", "N", "Ga", "N", "Ga", "N", "Ga", "N", "Ga", "Ga", "N", "Ga", "Ga", "N", "N", "N", "N", "N", "N", "Ga", "Ga", "Ga", "Ga", "N", "Ga", "Ga", "N", "Ga", "N", "N", "N", "Ta", "Ta", "Ta", "Ta", "Ta", "Ru", "Ru", "Ru", "Ru", "Ru", "Ru", "Ta", "Ta", "Ru", "Ru", "Ta", "Ta", "Ta", "Ru", "Ru", "Ru", "Ru", "Ru", "Ru", "Ru", "Ta", "Ta", "Ta", "Ta", "Ta", "Ru", "Ru", "Ru", "Ru", "Ru", "Ta", "Ta", "Ta", "Ta", "Ta"], "cartesian_positions_angstrom": [[-12.208, 1.44, -16.099], [-9.693, 3.356, -16.039], [-9.78, 0.776, -15.894], [-7.191, 2.52, -15.902], [-12.182, 4.057, -15.894], [-7.26, 5.15, -15.918], [-1.835, 4.791, -15.855], [-4.56, 4.542, -15.802], [-2.078, 2.15, -15.786], [-4.75, 1.898, -15.842], [-3.247, 3.464, -13.863], [-0.417, 3.029, -13.849], [-10.846, 4.983, -13.789], [-8.631, 1.772, -13.792], [-6.126, 3.378, -13.77], [-8.552, 4.368, -13.525], [-6.007, 0.667, -13.33], [-0.567, 0.443, -13.232], [-3.268, 0.793, -13.374], [-11.069, 2.502, -12.481], [-7.794, 0.586, -12.062], [-11.612, 0.674, -12.002], [-1.762, 2.801, -11.838], [-1.823, 0.76, -11.744], [-4.724, 0.735, -11.791], [-4.636, 2.781, -11.847], [-7.483, 2.6, -11.779], [-11.149, 3.176, -10.407], [-11.225, 5.153, -10.256], [-7.959, 5.201, -10.17], [-1.645, 5.25, -10.008], [-1.616, 3.305, -9.997], [-4.76, 5.25, -10.031], [-7.915, 3.24, -10.048], [-4.754, 3.3, -9.988], [-9.607, 0.605, -9.316], [-9.595, 2.568, -9.318], [-12.716, 2.59, -9.277], [-12.73, 0.64, -9.196], [-6.406, 0.663, -9.17], [-3.207, 0.688, -9.061], [-3.18, 2.624, -9.084], [-6.335, 2.609, -9.1], [-9.583, 3.223, -7.452], [-9.581, 5.186, -7.433], [-12.726, 3.237, -7.407], [-12.74, 5.195, -7.368], [-6.392, 5.204, -7.335], [-3.192, 5.208, -7.272], [-6.376, 3.252, -7.291], [-3.183, 3.261, -7.261], [-8.008, 0.638, -6.459], [-11.142, 0.636, -6.457], [-1.566, 0.648, -6.416], [-4.806, 0.653, -6.4], [-11.151, 2.593, -6.469], [-8.005, 2.597, -6.459], [-1.557, 2.602, -6.436], [-4.783, 2.603, -6.387], [-4.788, 0.002, -4.578], [-4.783, 3.248, -4.564], [-1.587, 0.001, -4.59], [-1.585, 3.242, -4.593], [-11.155, 0.001, -4.613], [-11.156, 3.234, -4.618], [-7.98, 0.002, -4.611], [-7.98, 3.236, -4.612], [-6.377, 2.599, -3.682], [-6.377, 0.642, -3.682], [-3.188, 2.599, -3.682], [-3.188, 0.642, -3.682], [0.0, 2.599, -3.682], [0.0, 0.642, -3.682], [-9.565, 2.599, -3.682], [-9.565, 0.642, -3.682], [-3.188, 0.002, -1.841], [-3.188, 3.239, -1.841], [0.0, 0.002, -1.841], [0.0, 3.239, -1.841], [-9.565, 0.002, -1.841], [-9.565, 3.239, -1.841], [-6.377, 0.002, -1.841], [-6.377, 3.239, -1.841], [-4.783, 2.599, -0.92], [-4.783, 0.642, -0.92], [-1.594, 2.599, -0.92], [-1.594, 0.642, -0.92], [-11.16, 2.599, -0.92], [-11.16, 0.642, -0.92], [-7.971, 2.599, -0.92], [-7.971, 0.642, -0.92], [-1.594, 0.002, 0.92], [-1.594, 3.239, 0.92], [-11.16, 0.002, 0.92], [-11.16, 3.239, 0.92], [-7.971, 0.002, 0.92], [-7.971, 3.239, 0.92], [-4.783, 0.002, 0.92], [-4.783, 3.239, 0.92], [-3.188, 2.599, 1.841], [-3.188, 0.642, 1.841], [0.0, 2.599, 1.841], [0.0, 0.642, 1.841], [-9.565, 2.599, 1.841], [-9.565, 0.642, 1.841], [-6.377, 2.599, 1.841], [-6.377, 0.642, 1.841], [0.0, 0.002, 3.682], [0.0, 3.239, 3.682], [-9.565, 0.002, 3.682], [-9.565, 3.239, 3.682], [-6.377, 0.002, 3.682], [-6.377, 3.239, 3.682], [-3.188, 0.002, 3.682], [-3.188, 3.239, 3.682], [-1.603, 2.597, 4.643], [-1.606, 0.628, 4.655], [-11.166, 2.609, 4.586], [-11.155, 0.662, 4.553], [-7.972, 2.598, 4.557], [-7.969, 0.656, 4.547], [-4.776, 2.59, 4.606], [-4.767, 0.628, 4.637], [-11.128, 5.224, 6.364], [-7.953, 5.207, 6.362], [-7.98, 3.27, 6.356], [-1.627, 5.182, 6.525], [-4.74, 5.166, 6.502], [-11.192, 3.28, 6.416], [-4.765, 3.214, 6.444], [-1.642, 3.218, 6.532], [-12.712, 0.694, 7.262], [-9.536, 0.712, 7.235], [-6.381, 0.661, 7.271], [-9.564, 2.656, 7.276], [-6.41, 2.605, 7.28], [-0.002, 2.655, 7.409], [-3.246, 2.533, 7.481], [-3.177, 0.556, 7.627], [-12.348, 5.354, 9.034], [-9.404, 0.226, 9.096], [-6.588, 3.258, 9.047], [-6.496, 0.125, 9.113], [-9.549, 3.365, 9.043], [-3.633, 3.198, 9.25], [-12.607, 3.307, 9.291], [-3.111, 5.035, 9.702], [-8.077, 3.184, 10.444], [-5.263, 2.851, 10.562], [-10.928, 3.461, 10.547], [-0.583, 1.875, 10.846], [-10.859, 0.938, 11.003], [-0.694, 4.479, 11.042], [-2.867, 2.383, 11.103], [-5.163, 0.258, 11.135], [-7.982, 0.712, 11.088], [-9.508, 4.552, 13.026], [-6.85, 4.357, 12.924], [-9.286, 2.043, 12.956], [-6.629, 1.807, 13.127], [-11.937, 2.798, 13.136], [-4.021, 1.019, 13.205], [-11.93, 5.369, 13.145], [-1.868, 3.612, 13.208], [-1.524, 1.003, 13.324], [-4.393, 3.634, 13.327], [-5.576, 0.025, 15.451], [-3.113, 2.056, 15.571], [-10.593, 1.301, 15.376], [-8.058, 3.251, 15.395], [-0.23, 4.669, 15.483], [-5.548, 2.615, 15.442], [-2.9, 4.64, 15.562], [-10.581, 3.864, 15.377], [-8.068, 0.633, 15.286], [-0.519, 2.1, 15.514], [-4.423, 3.431, 17.809], [-1.559, 0.928, 17.839], [-9.331, 4.892, 17.655], [-6.832, 1.58, 17.713], [-11.837, 3.01, 17.741], [-4.129, 0.807, 17.79], [-1.726, 3.538, 17.82], [-9.34, 2.292, 17.681], [-6.812, 4.216, 17.737], [-11.88, 0.401, 17.747]]}}], "notes_on_the_results": {"notes": ["the relaxation of cell 2 stopped before it had settled, so those values aren't a fully relaxed interface's", "the search could add or remove atoms at the chemical potentials given, as if from a reservoir, and the interface energy includes what that gained; had the two crystals been their only source, with pure elements left over, the same cells would give 0.89 J/m², or less if those elements reacted in turn", "the learned potential has this contact's own cell up to 4% from r²SCAN's, so its choice of cells, and the strain energy that the interface energy rests on, are less sure"]}, "run_times": ["structure search with the learned potential PET-MAD, 2 runs (186 to 194 atoms): 1,036 to 1,110 s each on 16 vCPUs (AMD EPYC).", "r²SCAN relaxation in our DFT code, 2 runs (186 to 194 atoms): 1,018 to 2,059 s each on 16 vCPUs (AMD EPYC, Intel Xeon).", "r²SCAN single point in our DFT code (194 atoms): 2,037 s on 16 vCPUs (AMD EPYC).", "r²SCAN single point in our DFT code (186 atoms): 243 s on 16 vCPUs (AMD EPYC)."]}